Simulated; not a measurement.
{"formula": "Rb2Pt(CN)4", "space_group": "Imma", "property": "point defect", "of": {"defect": "Si on N's site", "site": ["N", "8g", 0.25, 0.5315, 0.25]}, "method": {"name": "r²SCAN supercell at one k-point, searched from several starting structures in PBEsol, corrected for its size, and set against HSE06's band edges", "program": "VASP 6.6.1, with our DFT code for the band edges and the permittivity, and pydefect 0.10.1 for the correction", "known_error": "Twenty-four acceptors' levels were 0.26 eV from measured ones on average, and mostly too deep; formation energies were 0.5 eV off for Schottky and Frenkel pairs, nearly all in halides, and a like calculation of neutral oxygen vacancies was 0.8 eV off."}, "notes": ["The band edges are HSE06's, by our DFT code, 3.5 eV apart. Aligned by the mean electrostatic potential, HSE06's valence-band top lies 0.56 eV below r²SCAN's, and its conduction-band bottom 0.33 eV above r²SCAN's, whose gap is 2.60 eV with the supercell's settings. These values leave out spin–orbit coupling, which narrows the ground state's gap by 0.19 eV. Unless it is said below, a deep level stays put while those edges move, so its depth changes by that edge's shift.", "Only the nearest neighbours are listed, so longer bonds may be left out.", "The remaining notes are on the crystal's structure and ground state.", "The gap in r²SCAN is typically 20 to 30% too narrow, by our tests.", "With spin–orbit coupling a gap in r²SCAN is usually too narrow, so it needn't be nearer the real one than the gap without."], "caution": "Some of these results are doubtful; see the notes after them.", "values": {"stable_charges": null, "transition_levels": null, "formation_energy_with_fermi_level_at_valence_band_top_eV": null, "formation_energy_with_fermi_level_in_mid_gap_eV": null}, "structure": {"cell": {"a": 7.435, "b": 11.167, "c": 11.184}, "sites": [["Rb", "4a", 0, 0, 0], ["Rb", "4e", 0, 0.25, 0.7221], ["Pt", "4c", 0.25, 0.25, 0.25], ["C", "8g", 0.25, 0.0727, 0.25], ["C", "8i", 0.2373, 0.25, 0.0733], ["N", "8g", 0.25, 0.5315, 0.25], ["N", "8i", 0.2206, 0.25, 0.9699]], "relaxed_in": "r²SCAN", "starting_structure": "a measured one from the Crystallography Open Database"}, "ground_state": {"method": "r²SCAN", "program": "our DFT code", "energy_above_hull_meV_per_atom": 0, "magnetic_order": "none"}, "notes_on_the_results": {"notes": ["Charges from +3 to −1 were calculated, in a supercell of 66 atoms whose images lie 11.2 Å apart. There, at one mean-value k-point, away from Γ, VASP relaxed 18 defect structures with PBEsol, and then, with r²SCAN, the best at each charge that the defect held. A relaxation stops, often at its first step in the second functional, once it is predicted to gain under 4 meV more in the first or 8 meV in the second, and that gain is counted. One that runs out of steps may have up to 50 meV left. The size correction (after Kumagai and Oba) uses a static permittivity of 4.6 to 5.6 by axis. Of two sites it is on the one that is lowest at a charge of −1, by 0.05 eV in PBEsol. Its other charges were started only there, and on another site its levels may differ.", "The defect's levels aren't settled, since at a charge of +3 and +2 the whole cell rearranged. Started from the same rearrangement, the perfect supercell gains nothing that matters in PBEsol, so the rearrangement is the defect's own, and reaches too far for this cell.", "The study goes on without counting those runs of the defect, so none of the numbers below is settled. That leaves no calculated state at a charge of +3 and +2, though one there may be stable. It may lie far lower, so any formation energy below may be far too high, and any charge beyond those that were calculated is a guess. As the Fermi level rises through the gap, the defect's charge goes from +1 to 0, then −1. (+1/0) lies 2.40 eV above the valence-band top and 1.08 eV below the conduction-band bottom. (0/−1) lies 2.73 eV above the valence-band top and 0.75 eV below the conduction-band bottom. A missing state could only deepen the acceptor level.", "At a charge of −1, it has 1 C at 1.65 Å, where N had 1 C at 1.16 Å, and lies 0.3 Å off the site. At a charge of 0, with one unpaired electron and 70% of the atoms' spin on one C and one Si, it has 1 C at 1.69 Å, where N had 1 C at 1.16 Å, and lies 0.5 Å off the site. At a charge of +1, it has 1 C at 1.77 Å and 1 N at 1.82 Å, where N had 1 C at 1.16 Å, and lies 0.8 Å off the site, and 2 N atoms have moved 1.7 to 2.2 Å towards the defect's site.", "Formation energy, not settled: 7.34 eV with the Fermi level in mid-gap (5.60 eV at the valence-band top and 7.25 eV at the conduction-band bottom), with chemical potentials, counted from the elements at 0 K, of −2.88 eV for Si and −0.09 eV for N, in equilibrium with elemental C, elemental Pt, solid Rb₂CN₂ from the Materials Project and solid Si₃N₄ from the Materials Project. By these energies the crystal can't form from N₂ at 1000 K and 1 bar (−1.03 eV for N), so the growth that needs the least of that gas is taken, whether or not it is the best.", "At a charge of −1 the defect can capture a hole from the valence-band top, which frees 2.73 eV. Its luminescence isn't settled, since its levels aren't, so these numbers are only for information. The atoms then move, by 5.0 amu^½ Å in mass-weighted distance, and give 0.58 eV to phonons, so the emission peaks at 2.15 eV. Of that relaxation, 0.33 eV is the correction for the cell's size, mostly for the ions' polarisation beyond it. The motion and its forces are only those within the cell. By the forces that set off that motion, the phonons' mean energy is 68 meV, and so the Huang–Rhys factor is 8.6. That makes the band 0.47 eV wide at half its height in the cold, and 0.50 eV at 300 K. The two states' parabolas cross 2.0 eV up, which is the classical barrier to capture without light. Any error in HSE06's gap passes into these energies.", "At a charge of +3, +2 and +1 at least one starting structure didn't settle, or rearranged the whole cell, and is left out.", "These further numbers aren't settled. States at a charge of +3 and +2 aren't counted, since the whole cell rearranged. If they are counted, then by r²SCAN's own states, at +3, +2, +1, 0 and −1, (+3/+2) lies 0.28 eV above the valence-band top, and (+2/+1) lies 1.54 eV above the valence-band top."]}, "run_times": {"this_property": ["Our DFT code, HSE06 single point with band energies (22 atoms, 3×3×3 k-mesh, bands at 1 k-point): 1.8 min on 16 vCPUs (AMD EPYC).", "Our DFT code, r²SCAN single point with band energies (22 atoms, 45 k-points, bands at 4 k-points): 14 s on 4 vCPUs (AMD EPYC).", "Our DFT code, r²SCAN DFPT Γ-point phonons, permittivity and Born charges with their ground state (22 atoms, 32 k-points, further k-points of its own for the field's response): 7 s on one H100 GPU.", "pydefect, finite-size charge corrections, 23 runs: 2 to 3 s each on 4 vCPUs (AMD EPYC), summing to 48 s.", "Its runs, timed or not, include those on the perfect crystal, and any on an element, but not those behind its hull of competing phases."]}}